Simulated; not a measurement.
{"formula": "Hf2ZnGe2", "space_group": "C2/m", "property": "electric field gradients and quadrupole couplings", "method": {"name": "r²SCAN", "program": "dft", "known_error": "In our tests on 74 crystals, 83 quadrupole couplings of various elements lay typically 10% from the measured ones, and within 25% four times in five, though small ones can be far off."}, "notes": ["The gradients are for atoms at rest. Vzz is the tensor's principal value of largest size. A coupling is the size of eQVzz/h, for the isotope's tabulated quadrupole moment Q (Stone, IAEA, INDC(NDS)-0833, 2021). A site's number counts its element's sites in the structure's order.", "Spin–orbit coupling is left out, which can move the gradients at and beside Hf. In our tests it moved some heavy elements' by next to nothing, and Bi's in Bi₂Se₃ by over half."], "caution": "Some of these results are doubtful; see the notes after them.", "values": {"sites": {"Hf1": {"Vzz_1e21_V_per_m2": -9.85, "asymmetry": 0.1, "isotope": "177Hf", "quadrupole_coupling_size_MHz": 803, "highest_NQR_line_MHz": 172}, "Hf2": {"Vzz_1e21_V_per_m2": -1.48, "asymmetry": 0.97, "isotope": "177Hf", "quadrupole_coupling_size_MHz": 121, "highest_NQR_line_MHz": 23.3}, "Zn": {"Vzz_1e21_V_per_m2": 2.89, "asymmetry": 0.37, "Vzz_axis": "at 58° to its shortest bond (to Ge)", "isotope": "67Zn", "quadrupole_coupling_size_MHz": 8.53, "highest_NQR_line_MHz": 2.5}, "Ge1": {"Vzz_1e21_V_per_m2": 10.1, "asymmetry": 0.12, "isotope": "73Ge", "quadrupole_coupling_size_MHz": 47.7, "highest_NQR_line_MHz": 7.94}, "Ge2": {"Vzz_1e21_V_per_m2": 6.8, "asymmetry": 0.75, "isotope": "73Ge", "quadrupole_coupling_size_MHz": 32.2, "highest_NQR_line_MHz": 5.12}}}, "structure": {"cell": {"a": 10.269, "b": 3.87, "c": 9.663, "beta": 115.87}, "sites": [["Hf", "4i", 0.0159, 0, 0.1781], ["Hf", "4i", 0.1913, 0, 0.608], ["Zn", "4i", 0.3001, 0, 0.1738], ["Ge", "4i", 0.3583, 0, 0.9388], ["Ge", "4i", 0.4569, 0, 0.6058]], "relaxed_in": "r²SCAN", "starting_structure": "a calculated one from the Alexandria database"}, "ground_state": {"method": "r²SCAN", "program": "dft", "energy_above_hull_meV_per_atom": 48, "magnetic_order": "none"}, "notes_on_the_results": {"notes": ["At Hf1, Hf2, Ge1 and Ge2, a coarser mesh of k-points may change the gradient by up to a quarter, or by 0.04 × 10²¹ V/m² where it is small.", "Where the asymmetry is near 1, Vzz's sign and axis say little."]}, "run_times": {"this_property": ["r²SCAN single point with electric field gradients, 2 runs (10 atoms): 40 s (1,152 k-points) and 2.1 min (2,688 k-points) on 16 vCPUs (Intel Xeon)."]}}